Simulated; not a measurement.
{"formula": "BiTa(P2O7)2", "space_group": "P2_1/c", "property": "elastic stiffness", "method": {"name": "r²SCAN, from the stresses under small strains with the atoms relaxed, at 0 K", "program": "dft", "known_error": "In our tests of r²SCAN on semiconductors and insulators without moments, the bulk modulus was typically 6% from the measured one (167 crystals), and the shear modulus 4%, mostly too high (57)."}, "notes": ["The values leave out spin–orbit coupling."], "caution": "Some of these results are doubtful; see the notes after them.", "structure": {"cell": {"a": 8.607, "b": 8.44, "c": 8.457, "beta": 91.13}, "sites": [["Bi", "2a", 0, 0, 0], ["Ta", "2d", 0.5, 0, 0.5], ["P", "4e", 0.1285, 0.0876, 0.6009], ["P", "4e", 0.4117, 0.6162, 0.6134], ["O", "2b", 0.5, 0, 0], ["O", "2c", 0, 0, 0.5], ["O", "4e", 0.1041, 0.2374, 0.0873], ["O", "4e", 0.1312, 0.0211, 0.7652], ["O", "4e", 0.2407, 0.605, 0.5915], ["O", "4e", 0.2797, 0.0373, 0.5165], ["O", "4e", 0.4689, 0.5714, 0.7801], ["O", "4e", 0.4759, 0.7195, 0.0752]], "relaxed_in": "r²SCAN", "starting_structure": "a calculated one from the Materials Project"}, "values": {"bulk_modulus_GPa": null, "shear_modulus_GPa": null, "young_modulus_GPa": null, "poisson_ratio": null, "elastically_stable": null, "elastic_constants_GPa": null, "density_g_per_cm3": 3.99}, "ground_state": {"method": "r²SCAN", "program": "dft", "energy_above_hull_meV_per_atom": 23, "magnetic_order": "none"}, "notes_on_the_results": {"notes": ["A strain of about 1% moves atoms by up to 0.16 Å, too far for the stresses to be taken as linear in it, so there are no reliable elastic constants. The crystal is very soft along that motion, or unstable. Atoms of the site O3, counting that element's sites in the structure's order, move furthest, one of them roughly along [10−1], under the strain ε₅ = +1.5%, ε₆ = −1.5% (x along a and y in the plane of a and b).", "A linear fit to the stresses all the same gives, in GPa, C₁₁ = 205, C₁₂ = 51.9, C₁₃ = 49.6, C₂₂ = 187, C₂₃ = 67.7, C₃₃ = 190, C₄₄ = 42.1, C₅₅ = 29.9, C₆₆ = 7.5, C₁₅ = 0.2, C₂₅ = −2.5, C₃₅ = −8.4, C₄₆ = −7.4 (atoms relaxed under strains of about 1%, x along a and y in the plane of a and b). Hill's mean of those gives a bulk modulus of 102 GPa and a shear modulus of 31.6 GPa. These numbers may be far off, and don't count as results.", "The remaining notes are on the crystal's structure and ground state.", "Without spin–orbit coupling, a wide gap in r²SCAN of an oxide of Bi is typically within about 10% of the measured edge of absorption."]}, "run_times": {"this_property": ["r²SCAN relaxation in a fixed cell for the elastic constants, 8 runs (40 atoms, 36 k-points): from 31 s (6 steps) to 50 s (7 steps) on 16 vCPUs, summing to 5.3 min."]}}